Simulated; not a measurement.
{"formula": "MnPd0.25Ni0.75", "space_group": "P4/mmm", "property": "random alloy", "of": {"alloy": "MnPd1-xNix", "x": 0.75}, "method": {"name": "r²SCAN on a special quasirandom cell of 64 atoms, at 0 K and without the entropy of mixing", "program": "The DFT code, and icet 4.0 for the arrangement", "known_error": "We have no test on such alloys, and in our tests on eight alloys of two metals, the mixing energy missed the measured or fitted one by 17 meV per atom on average, and by 48 in Cu–Au."}, "notes": ["In our tests on metals, r²SCAN made strong magnets' moments 14% too large on average, and gave moments to many that have no magnetic order, which can also shift a mixing energy.", "The distances are means over each shared site's 12 nearest atoms.", "The formation energy is relative to antiferromagnetic δ-Mn (lower in r²SCAN than its usual form), ferromagnetic fcc Ni and fcc Pd (ferromagnetic in r²SCAN, unlike the real metal; the moments lower that metal by about 10 meV per Pd atom)."], "structure": {"cell": {"a": 2.67, "c": 3.545}, "sites": [["Mn", "1a", 0, 0, 0], [{"Pd": 0.25, "Ni": 0.75}, "1d", 0.5, 0.5, 0.5]], "relaxed_in": "r²SCAN", "starting_structure": "one between the relaxed MnPd and MnNi, both begun in the structure of MnPd, which is a calculated one from the Materials Project"}, "values": {"mixing_energy_meV_per_atom": 43.1, "interaction_parameter_eV_per_shared_site": 0.46, "formation_energy_eV_per_atom": -0.312, "net_spin_moment_μB_per_atom": 0.0, "mean_sizes_of_spin_moments_in_atomic_spheres_μB": {"Mn": 3.74}, "density_g_per_cm3": 8.25, "volume_Å3_per_atom": 12.63, "volume_above_vegards_law_percent": -3.1, "mean_nearest_neighbour_distances_Å": {"Mn–Pd": 2.63, "Mn–Ni": 2.58, "Pd–Pd": 2.74, "Pd–Ni": 2.69, "Ni–Ni": 2.65}}, "ground_state": {"method": "r²SCAN", "program": "dft", "energy_above_hull_meV_per_atom": 43}, "notes_on_the_results": {"notes": ["MnNi relaxes far from this structure, into space group Pm-3m, and the mixing energy and Vegard's law are taken from that form.", "The mixing energy takes the end members on their usual meshes, and would be 44.1 meV per atom with them on the cell's own k-points. In our tests on small cells of metals, the k-points left errors of up to 4 meV per atom in the mixing energy.", "The cell's spins were started in the antiferromagnetic order that was found for MnPd. Another cell, which was started in MnNi's order, gave a mixing energy of 52.2 meV per atom, at x = 0.75. No other start was tried, so a lower state may exist, and a real alloy's spins may be disordered. The mixing energy is taken from each end member's own lowest state, which for MnNi is ferromagnetic.", "MnPd has no spin on some or all of the sites of Ni, whose spins were started all parallel, which needn't be their own order.", "The structure is the supercell's average, in MnPd's symmetry, and the atoms lie up to 0.10 Å from its sites. A learned potential took the relaxation's first steps, and DFT finished it."]}, "run_times": {"this_property": ["r²SCAN single point, 9 runs (spin-polarised): from 3 s (4 atoms, 144 k-points) to 11 s (4 atoms, 1,728 k-points, light settings) on 4 vCPUs (AMD EPYC), summing to 62 s.", "r²SCAN single point (8 atoms, 864 k-points, spin-polarised, light settings): 8 s on 16 vCPUs (AMD EPYC).", "r²SCAN relaxation, 6 runs (spin-polarised): from 9 s (4 atoms, 576 k-points, 7 steps) to 28 s (4 atoms, 588 k-points, 11 steps) on 4 vCPUs (AMD EPYC), summing to 96 s.", "r²SCAN relaxation, 3 runs (4 atoms, spin-polarised, 5 steps): from 8 s (15×15×15 k-mesh) to 22 s (3,528 k-points) on 16 vCPUs (AMD EPYC), summing to 45 s.", "r²SCAN single point (2 atoms, 2,916 k-points, spin-polarised, light settings): 5 s on 4 vCPUs (AMD EPYC).", "r²SCAN single point with band energies (4 atoms, 3,528 k-points, bands at 328 k-points, spin-polarised): 10 s on 16 vCPUs (AMD EPYC).", "The learned potential PET-OMat, first guess at the structure, which DFT may not use (4 atoms): 9 s on 4 vCPUs (AMD EPYC).", "r²SCAN single point, 24 runs (spin-polarised): from 3 s (4 atoms, 180 k-points) to 18 s (4 atoms, 2,000 k-points) on 4 vCPUs, summing to 3.8 min.", "r²SCAN single point, 5 runs (spin-polarised): from 13 s (16 atoms, 256 k-points, light settings) to 15 min (64 atoms, 5×5×5 k-mesh) on 16 vCPUs, summing to 25 min.", "r²SCAN relaxation, 5 runs (4 atoms, spin-polarised): from 8 s (300 k-points, 4 steps) to 16 s (784 k-points, 10 steps) on 4 vCPUs (AMD EPYC), summing to 57 s.", "r²SCAN relaxation, 6 runs (spin-polarised): from 12 s (8 atoms, 392 k-points, 7 steps) to 17 min (64 atoms, 4×4×4 k-mesh, 7 steps) on 16 vCPUs (AMD EPYC), summing to 24 min.", "r²SCAN single point with band energies, 3 runs (2 atoms, 8,788 k-points, spin-polarised): from 5 s to 8 s (both of those: bands at 4 k-points) on 4 vCPUs (AMD EPYC), summing to 21 s.", "The learned potential PET-OMat, relaxations of the shaken end members, with the choice of their supercell (64 atoms): 19 s on 4 vCPUs (AMD EPYC).", "icet and the learned potential PET-OMat, search for a special quasirandom structure, and its relaxation to start DFT from (64 atoms): 31 s on 4 vCPUs (AMD EPYC).", "r²SCAN relaxation, unconverged (64 atoms, 4×4×4 k-mesh, spin-polarised, 6 steps): 17 min on 16 vCPUs (Intel Xeon).", "Together these used 18 vCPU-hours.", "Its runs, timed or not, include those on its pure end members."]}}